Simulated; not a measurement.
{"formula": "Li2O", "space_group": "Fm-3m", "property": "an insulator's quasiparticle gap, as photoemission measures it", "method": {"name": "G₀W₀, starting from the crystal as relaxed in r²SCAN", "program": "dft", "settings": {"start": "r²SCAN"}, "as_run": ["G₀W₀ from r²SCAN, by the DFT code, on the structure that r²SCAN relaxed in the DFT code, with the screening's full dependence on frequency and without spin–orbit coupling or phonons."], "by_quantity": ["band gap, least direct gap: G₀W₀ from r²SCAN"], "in_general": "One step of many-body perturbation theory corrects a starting functional's band edges for screened exchange and correlation. Excitons, phonons and spin–orbit coupling, which usually lower absorption edges, are left out. Started from r²SCAN it averaged 0.1 eV above 24 simple solids' measured gaps, and started from HSE06 0.3, scattering by 0.2. From r²SCAN, shallow filled d levels left gaps too narrow, by 1.4 eV in CuCl and 0.5 in ZnO, probably partly because our basis is incomplete. The DFT code calculates the quasiparticle levels. Our own scripts extrapolate them in plane waves and k-points, interpolate the corrections onto the crystal's denser bands, and for heavy atoms may estimate spin–orbit coupling from its effect in r²SCAN.", "caveats": ["Leaving out phonons usually makes such a gap too wide, but G₀W₀ itself can fall short here, and the two errors then partly cancel: against measured gaps with the phonons' narrowing removed, G₀W₀ from r²SCAN was 0.3 eV too narrow in MgO and 0.9 in LiF."]}, "notes": ["G₀W₀ from r²SCAN, by the DFT code, on the structure that r²SCAN relaxed in the DFT code, with the screening's full dependence on frequency and without spin–orbit coupling or phonons.", "Leaving out phonons usually makes such a gap too wide, but G₀W₀ itself can fall short here, and the two errors then partly cancel: against measured gaps with the phonons' narrowing removed, G₀W₀ from r²SCAN was 0.3 eV too narrow in MgO and 0.9 in LiF."], "structure": {"cell": {"a": 4.573}, "sites": [["Li", "8c", 0.25, 0.25, 0.25], ["O", "4a", 0, 0, 0]], "relaxed_in": "r²SCAN", "starting_structure": "a measured one from the Crystallography Open Database"}, "values": {"band_gap_by_G₀W₀_from_r²SCAN_in_eV": 8.2, "least_direct_gap_by_G₀W₀_from_r²SCAN_in_eV": 8.72, "excess_of_the_least_direct_gap_over_the_band_gap_by_G₀W₀_from_r²SCAN_in_eV": 0.52}, "notes_on_the_results": {"notes": ["Band gap by G₀W₀: 8.20 eV, indirect, from Γ to X. The least direct gap is 8.72 eV, at Γ.", "In r²SCAN, G₀W₀'s two edge states lie 5.77 eV apart. With bare exact exchange in place of r²SCAN's exchange and correlation they would lie 14.9 eV apart, so screening takes back 6.7 eV. The quasiparticles' weights Z are 0.79 at the top and 0.86 at the bottom.", "Convergence: 512 k-points, with the screening and the empty bands cut off at 100 eV, give an unconverged 7.48 eV. Extrapolating the mesh, from 128 and 512 points, changes that by −0.01 eV. Extrapolating the basis, by runs with harder PAW files and cutoffs of up to 600 eV on a coarser mesh, changes it by +0.72 eV. The numerical error is about ±0.07 eV, mostly from the basis."], "on_the_method": {"caveats": ["The numerical error is about ±0.07 eV, mostly from the basis."], "uncertainty_of_the_calculation": {"band gap": "0.07 eV"}}}, "run_times": {"this_calculation": ["G₀W₀@r²SCAN quasiparticle energies with their ground state, 6 runs (3 atoms): from 3 s (16 k-points, 60 bands, 100 eV screening cutoff) to 89 s (8×8×8 k-mesh, 60 bands, 100 eV screening cutoff) on 4 vCPUs (Intel Xeon), summing to 3.1 min.", "r²SCAN single point with band energies (3 atoms, 7×7×7 k-mesh, bands at 25 k-points): 2 s on 4 vCPUs (Intel Xeon).", "Together these used 13 vCPU-minutes."]}}